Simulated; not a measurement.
{"formula": "Ca3SnF2", "space_group": "Cmcm", "property": "lattice thermal conductivity", "of": {"temperature_K": 300}, "method": {"name": "harmonic phonons by finite displacements in r²SCAN", "program": "Our DFT code for the forces and phonopy 4.13 for the interpolation, with our own scripts for the force constants and sums", "known_error": "In our tests of r²SCAN, 11 of 136 crystals with a measured structure had an imaginary mode, and in 7 crystals whose lowest mode was at 20i to 73i cm⁻¹, VASP's lay within 9 cm⁻¹ of it."}, "notes": ["Wavevectors q are in the reciprocal axes of the conventional cell. After ≡ comes the shortest equivalent one.", "The values leave out spin–orbit coupling.", "The remaining notes are on the crystal's structure and ground state.", "The gap in r²SCAN is typically 20 to 30% too narrow, by our tests."], "caution": "Some of these results are doubtful; see the notes after them.", "structure": {"cell": {"a": 8.976, "b": 11.615, "c": 5.262}, "sites": [["Ca", "4c", 0, 0.1114, 0.25], ["Ca", "8g", 0.2013, 0.3865, 0.25], ["Sn", "4c", 0, 0.6959, 0.25], ["F", "8e", 0.1529, 0, 0]], "relaxed_in": "r²SCAN", "starting_structure": "a calculated one from the Alexandria database"}, "values": {"conductivity_W_per_m_K": null}, "ground_state": {"method": "r²SCAN", "program": "our DFT code", "energy_above_hull_meV_per_atom": 8, "magnetic_order": "none"}, "notes_on_the_results": {"notes": ["No conductivity was calculated, since the Boltzmann equation needs every phonon to be real.", "There are imaginary modes at 1 of the 6 wavevectors that were calculated. The lowest calculated mode is 14i cm⁻¹ at the zone-boundary point q = (1, 0, 0) ≡ (0, 1, 0). It has 72% of its kinetic energy on Ca and 27% on Sn. Ca moves furthest. So the crystal would probably distort at 0 K, unless zero-point motion prevents it. Heat can make such a structure stable, which harmonic phonons can't show."]}, "run_times": {"this_property": ["Our DFT code, r²SCAN single point (12 atoms, 128 k-points): 14 s on 4 vCPUs (AMD EPYC).", "Our DFT code, r²SCAN single point, 48 runs: from 11 s (12 atoms, 128 k-points) to 38 s (24 atoms, 64 k-points) on 16 vCPUs (AMD EPYC), summing to 20 min.", "Our DFT code, r²SCAN DFPT permittivity and Born charges with their ground state (12 atoms, 90 k-points, 250-point k-mesh for the density and further k-points of its own for the field's response): 4.5 min on 4 vCPUs (Intel Xeon 6975P-C).", "phonopy, phonon spectrum and thermal properties from given force constants (12 atoms): 4 s on 4 vCPUs (AMD EPYC).", "phonopy, phonon density of states from given force constants (12 atoms): 3 s on 4 vCPUs (AMD EPYC).", "Together these used 5.6 vCPU-hours."]}}